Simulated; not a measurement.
{"formula": "Ac2MnPuS6", "space_group": "R-3", "property": "magnetic ground state among collinear orders", "method": {"name": "r²SCAN", "program": "dft", "known_error": "On compounds of Ce, Yb and the actinides in our tests, it told rightly whether a magnet has a net moment or is an antiferromagnet in 29 of 41, and gave moments to 30 of 43 that have no magnetic order."}, "notes": ["The moments are spins alone, and a site's is that within a sphere whose radius is about 0.4 of its atom's shortest bond.", "The values with spin–orbit coupling rest on a further run, with no atom moved and the spins started along c. All the others leave it out. A small change in an actinide's spin doesn't show that the coupling matters little.", "A partly filled 5f shell has several states in r²SCAN, and a calculation can end in one that is up to 0.1 eV per atom above the lowest, with another gap and another ranking of the magnetic orders.", "The moments on plutonium are the spins alone, without the orbital moment, which opposes the spin and is usually as large or larger. The real moments on plutonium, and their order, may be quite different, or they may vanish. With five 5f electrons plutonium's real moment is about 1 μB at most, and with six it is zero, so a larger spin here doesn't mean a larger real moment.", "r²SCAN puts the filled 5f levels of plutonium too high and the empty ones too low, so the real gap may be much wider than r²SCAN's."], "caution": "Some of these results are doubtful; see the notes after them.", "values": {"magnetic_order": "ferromagnetic", "kind_of_order_is_decided_in_this_method": false, "net_moment_μB_per_formula_unit": 9.0, "magnetisation_T": 0.42, "site_moments_μB": {"Mn": 4.13, "Pu": 4.26}, "with_spin_orbit": {"sizes_of_spin_moments_μB": {"Mn": 4.15, "Pu": 4.03}, "net_spin_moment_μB_per_formula_unit": 8.85}, "without_it_on_the_same_k_points": {"sizes_of_spin_moments_μB": {"Mn": 4.13, "Pu": 4.26}, "net_spin_moment_μB_per_formula_unit": 9.0}, "list_of_orders_from_another_structure_or_filling": [{"order": "spins opposed in 1/6 of the Mn–Pu pairs at 5.01 Å and 1/3 of the Mn–Mn pairs at 6.91 Å", "energy_meV_per_magnetic_atom": -4.7}, {"order": "parallel spins", "energy_meV_per_magnetic_atom": 0}, {"order": "spins opposed in 1/3 of the Mn–Pu pairs at 5.01 Å and 2/3 of the Mn–Mn pairs at 6.91 Å", "energy_meV_per_magnetic_atom": 6.5}, {"order": "Mn opposed to Pu (spins opposed in all of the Mn–Pu pairs at 5.01 Å and none of the Mn–Mn pairs at 6.91 Å)", "energy_meV_per_magnetic_atom": 132}]}, "structure": {"cell": {"a": 7.226, "c": 16.669}, "sites": [["Mn", "3a", 0, 0, 0], ["Ac", "6c", 0, 0, 0.2279], ["Pu", "3b", 0, 0, 0.5], ["S", "18f", 0.0175, 0.4171, 0.7509]], "relaxed_in": "r²SCAN", "starting_structure": "a calculated one from the Alexandria database"}, "ground_state": {"method": "r²SCAN", "program": "dft", "energy_above_hull_meV_per_atom": 88}, "notes_on_the_results": {"notes": ["Opposed spins lay about as low or lower in the rougher runs, and that order may not have been relaxed in the structure by which parallel spins then gained, so the kind of order isn't decided.", "By their coarse meshes of k-points, the list's energies can be several meV off.", "The runs in the list of orders had another structure, spin state or filling of the orbitals than the ground state, so their energies don't measure the coupling of its spins.", "The pairs that S bridges at over 140° are Mn–S–Pu at 5.01 Å (150°).", "This is the lowest state found from seven collinear starts. The list's distances and energies, per Mn or Pu atom, are from rougher runs with fewer k-points, on the structure to which parallel spins first relaxed. With the two compared states relaxed and with the full k-points, the best other state of short period (spins opposed in 1/3 of the Mn–Pu pairs at 5.01 Å and 2/3 of Mn–Mn at 6.91 Å) lies 24 meV per Mn or Pu atom higher. An order that turns over less often, as with two layers up and two down, or unevenly, as with one spin in four, lies closer to parallel spins, at +12.9 meV per Mn or Pu atom with the full k-points, but isn't counted as the best other state. The list leaves out further states, from +40 up.", "Parallel spins gain 26 meV per Mn or Pu atom by a distortion that changes the crystal's symmetry, to which an opposed order led. Much of that gain may come from another filling of the f orbitals, and not from the atoms' moves.", "A distortion to a lower symmetry strains the crystal by up to 0.9% and shifts atoms by up to 0.05 Å, which is averaged out in the structure that is given. Before that averaging, Mn has 6 S at 2.50 to 2.53 Å.", "Another order, which lay 6.5 meV per Mn or Pu atom above parallel spins in the rougher runs, has no final run on this state's structure. So their lead may be smaller."]}}